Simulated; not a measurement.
{"formula": "InP", "space_group": "F-43m", "property": "relaxed structure and ground state", "method": {"name": "rVV10", "program": "VASP 6.6.1", "in_general": "The crystal is relaxed with density functional theory in VASP, a plane-wave PAW code, using rVV10, a nonlocal van der Waals functional, with spin. DFT starts from a learned potential's guess (PET-MAD or PET-OMat) where that lies near the starting structure, and from the starting structure too where the guess goes far. A few collinear magnetic orders are tried wherever a moment survives, and the relaxation keeps the starting symmetry unless such an order lowers it. All this is at 0 K, for perfectly ordered crystals, without zero-point energy, spin–orbit coupling or a Hubbard U. VASP gives the energies, forces and stresses, and our own optimiser moves the atoms and the cell, with the stress corrected for the finite cutoff."}, "values": {"volume_Å3_per_atom": 26.71, "density_g_per_cm3": 4.53, "formation_energy_eV_per_atom": -0.215, "band_gap_eV": 0.21, "least_direct_gap_eV": 0.21, "magnetic_order": "none"}, "structure": {"cell": {"a": 5.979}, "sites": [["In", "4a", 0, 0, 0], ["P", "4c", 0.25, 0.25, 0.25]], "relaxed_in": "rVV10", "starting_structure": "a measured one from the Crystallography Open Database", "before_relaxation": {"space_group": "F-43m", "cell": {"a": 5.869}, "sites": [["In", "4a", 0, 0, 0], ["P", "4c", 0.25, 0.25, 0.25]]}}, "measured": ["Measured at an unlisted temperature: a = 5.869 Å (Wyckoff, Crystal Structures, volume 1, 1963; COD 9008852). The relaxed volume is 5.7% larger."], "notes_on_the_results": {"notes": ["Relaxed InP: space group F-43m, 2 atoms in the primitive cell, 26.71 Å³ per atom, 4.53 g/cm³", "Neighbours: In has 4 P at 2.59 Å [InP₄ tetrahedron]. P has 4 In at 2.59 Å.", "Formation energy: −0.215 eV per atom, from fcc In (space group Fm-3m, not its usual form) and black P (space group Cmce; measured enthalpies start from red P or else from white P, which lies higher).", "Magnetism: no moments survive from a start with parallel spins.", "Band gap (rVV10): 0.21 eV, direct, at Γ."]}, "run_times": {"this_calculation": ["VASP, rVV10 single point, 2 runs (2 atoms): 14 s (5×5×5 k-mesh, spin-polarised, light settings) and 16 s (7×7×7 k-mesh) on 16 vCPUs.", "The learned potential PET-OMat, finite-difference Hessian to precondition DFT's relaxation (2 atoms): 8 s on 4 vCPUs (AMD EPYC).", "VASP, rVV10 relaxation (2 atoms, 6×6×6 k-mesh, 3 steps): 19 s on 16 vCPUs (AMD EPYC).", "VASP, rVV10 single point with band energies (2 atoms, 7×7×7 k-mesh, bands at 100 k-points): 24 s on 16 vCPUs (AMD EPYC).", "Together these used 20 vCPU-minutes."]}}